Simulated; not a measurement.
{"formula": "SrAuScTe3", "space_group": "Cmcm", "property": "refractive index and optical absorption", "method": {"name": "r²SCAN+rVV10 by independent particles, moved to HSE06's gap, without excitons, local fields, phonons or spin–orbit coupling", "program": "dft", "known_error": "In our tests on 54 crystals with direct gaps over 1.2 eV, it missed the refractive index measured below the gap by 3% on average, while Abbe numbers were about a quarter too high, and absorption near the edge was often only half the measured."}, "notes": ["If p, d or f levels of Au and Te form a band edge, spin–orbit coupling mixes them, which can brighten a weak or forbidden transition, though not one that parity forbids, and can shrink the spread between polarisations.", "The remaining notes are on the crystal's structure and ground state.", "Without spin–orbit coupling, a narrow gap in r²SCAN+rVV10 of a compound of Sb, Te, Hg or Tl can be too wide as well as too narrow.", "With spin–orbit coupling a gap in r²SCAN+rVV10 is usually too narrow, so it needn't be nearer the real one than the gap without."], "caution": "Some of these results are doubtful; see the notes after them.", "structure": {"cell": {"a": 4.273, "b": 14.382, "c": 11.14}, "sites": [["Sr", "4c", 0, 0.2331, 0.25], ["Au", "4c", 0, 0.539, 0.25], ["Sc", "4a", 0, 0, 0], ["Te", "4c", 0, 0.9151, 0.25], ["Te", "8f", 0, 0.3606, 0.5441]], "relaxed_in": "r²SCAN+rVV10", "starting_structure": "a calculated one from the Alexandria database"}, "values": {"refractive_index_at_long_wavelengths": 3.21, "electronic_permittivity": 10.3, "refractive_index_at_589_nm": 4.02, "refractive_index_at_589_nm_by_polarisation": {"along a": 3.73, "along b": 3.73, "along c": 4.54}, "birefringence_at_long_wavelengths": 0.218, "birefringence_at_589_nm": 0.803, "abbe_number": null, "onset_of_direct_absorption_at_1_per_μm_eV": 1.15, "onset_above_band_gap_eV": 0.22, "onset_of_direct_absorption_at_10_per_μm_eV": 2.08, "direct_absorption_at_589_nm_per_μm": 11, "efficiency_of_an_ideal_solar_cell_0.5_μm_thick_by_direct_absorption_percent": 23.5}, "ground_state": {"method": "r²SCAN+rVV10", "program": "dft", "energy_above_hull_meV_per_atom": 54, "magnetic_order": "none"}, "notes_on_the_results": {"notes": ["Every transition is moved up by 0.47 eV, which makes the least direct gap 1.08 eV, as in HSE06. The band gap in HSE06 is 0.92 eV, and without phonons nothing is absorbed between the two.", "The transition across r²SCAN+rVV10's least direct gap, at Γ, is weak: its Kane energy 2|p|²/m is 0.17 eV, as a mean over polarisations (0.50 along a, 0.00 along b and 0.00 along c). The first transition at that point whose mean Kane energy is 1 eV or more lies 1.13 eV higher.", "Some polarisation reaches 1 per μm at 1.11 eV, and at 1.85 eV all of them do, a spread of 0.74 eV. By axis, it is first reached at 1.11 eV along a, 1.61 eV along b and 1.85 eV along c.", "Up to 8 eV, the mean ε₂, smoothed by 0.1 eV, has a peak of 12 at 3.4 eV.", "Light of 589 nm lies above the direct gap, so the index there is the real part of a complex one, which we haven't tested and which can change fast with the wavelength. The mean index doesn't rise from 656 nm to 486, where it is 3.80 and 3.80, so it has no Abbe number.", "Sunlight (AM1.5G) offers 51.9 mA/cm² above the band gap of 0.92 eV, of which a film 500 nm thick on a mirror, with no reflection at its front, absorbs 40.4 by direct transitions. With only the radiative loss of a perfect absorber with that gap, a film's efficiency would be 23.5%.", "Spin–orbit coupling, which is left out, narrows the least direct gap by 0.20 eV, and may move the onsets by as much.", "The onsets share the error of HSE06's gap. In our tests on 27 semiconductors to which it gave under 1 eV, HSE06 missed the measured gap by 0.2 eV on average."]}, "run_times": {"this_property": ["HSE06 single point with band energies (12 atoms, 81 k-points, bands at 5 k-points): 52 s on 16 vCPUs (AMD EPYC).", "r²SCAN+rVV10 single point with independent-particle optics (12 atoms, 120 k-points, 60-point k-mesh for the optics, 169 bands, k·p interpolation between the k-points): 2.0 min on 4 vCPUs (AMD EPYC).", "r²SCAN+rVV10 single point with independent-particle optics (12 atoms, 120 k-points, 1 k-point for the optics, 40 empty bands): 49 s on 4 vCPUs (AMD EPYC).", "Together these used 25 vCPU-minutes."]}}